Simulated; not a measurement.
{"title": "On CdF₂(111), one Cd atom takes 2 I in exchange for the surface's halide", "sort": "ligand exchange", "process": "A model of a step in thermal atomic layer etching. Materials and reagents are varied systematically, so this pair needn't be a known or workable etch.", "surface": "CdF₂(111). The reacting atom is one of the top Cd atoms, chosen for its low coordination. It starts with 7 F as neighbours, of which no F is terminal.", "notation": "Each energy is that of its equation's right side less the left, so it's negative where energy is released. What isn't in square brackets is a gas.", "series": [{"series": "On fluorides and fluorinated surfaces, a metal atom takes 2 I in exchange for the surface's halide", "what_changes": "the surface", "here": "CdF₂(111)"}, {"series": "On the (111) face of a fluorite difluoride, a metal atom takes 2 I in exchange for the surface's halide", "what_changes": "the compound", "here": "CdF₂"}, {"series": "On CdF₂(111), one Cd atom takes 2 of an anionic ligand in exchange for the surface's halide", "what_changes": "the ligand", "here": "I"}, {"series": "On CdF₂(111), one Cd atom takes one I after another", "what_changes": "their number", "here": 2}, {"series": "On fluorides and fluorinated surfaces, a metal atom takes as many I as its valence", "what_changes": "the surface", "here": "CdF₂(111)"}], "method": {"slab": "The slab was cut from the crystal, at r²SCAN+rVV10's lattice, as a stoichiometric and nonpolar one whose ending the learned potential PET-MAD chose. Both its sides were relaxed in r²SCAN+rVV10 before its lowest atoms were held. For this record DFT relaxed all but the 24 held atoms of the slab's 108 (Cd₃₆F₇₂), in a periodic cell of 13.14 by 13.14 Å at 60° (1.50 nm²) that is 27.5 Å high.", "dft": "Plane-wave PAW DFT in our DFT code, with a cutoff of 570 eV (around which the plane waves fade out), the Γ point alone, Gaussian smearing of 0.02 eV and a dipole correction. Each gas is one molecule in a box, at the same cutoff. Structures were converged on r²SCAN+rVV10's own forces, to 0.03 eV/Å unless a doubt says otherwise, by our optimiser, in which a learned potential only chooses the next point. Each energy is then a single point with a search for lower electronic states, magnetic ones included. The values in HSE06-D3(BJ), rev-vdW-DF2, RPBE and ωB97M-V are such single points on r²SCAN+rVV10's structures, and not those methods' own minima or saddles. RPBE has no dispersion term, so can put a state that dispersion binds, as it does a large adsorbed molecule, far too high.", "search": "Each changed surface was searched with the potential PET-MAD-S 1.6, learned from r²SCAN without spin, with D3(BJ) added, in 144 to 480 relaxations from random starts, short hot dynamics, ligands placed anew and hops of anions. Only forms in which every ligand is whole and bonded to the reacting atom, and no other metal atom has moved by over 1.6 Å, were counted. Those counts include a deeper search, from new starts and with more moves of anions, for the surface with 2 I on its Cd atom and 2 F fewer and the surface without its Cd atom and 2 F. The vacancy was also searched without the limit on moves, which gained 0.1 eV at most. Molecules' shapes and spins were searched with the learned potential OrbMol-v2. DFT relaxed the lowest one or few of each, and its own lowest is given. A lower form may exist.", "crystal": "The bulk crystal is CdF₂ in the space group Fm-3m, relaxed in r²SCAN+rVV10, with a 7×7×7 mesh of k-points."}, "known_errors": ["This sort missed our check against the temperatures at which chlorosilanes and TiCl₄ begin to etch fluoride powders, which tests only an order. Over 17 cases, the energy of an atom's whole removal from one flat face in r²SCAN+rVV10 put 28 of 38 like pairs (74%) in the measured order, where the mark was 75% and chance gives 50%. Those cases rest on seven slabs, and no other ligand or sort of surface was tested.", "A search with twice the effort and another seed led DFT to a form of one of the changed surfaces over 0.1 eV lower in 11 of 46 repeated cases (by up to 1.33 eV). Those repeats were made without any deeper search. On halides, slabs with 1.5 to 2.1 times the atoms changed 12 cases' energies by 0.076 eV on average (2.1% of their mean size), and by at most 0.22. VASP, on the same structures and where it found the same total moments, changed 26 cases' energies by 0.035 eV on average (1.3% of their mean size), and by at most 0.18. A finer k-mesh changed 24 cases' energies by 0.007 eV on average (0.2% of their mean size), and by at most 0.08.", "With two or more ligands on the atom, one search alone can miss a far lower form. ", "Molecules and crystals passed our check of the changes between like cases, against measured or tabulated enthalpies, which include the vibrations that these energies lack. r²SCAN+rVV10's mean errors, with their shares of the enthalpies' mean size, were 0.17 eV (5%) for 19 sublimations of halides, 0.10 eV (9%) for 13 gaseous dimers and adducts, 0.31 eV (33%) for 9 gas reactions that each exchange two to four F for Cl (half of it from InF₃ alone) and 0.33 eV (35%) for 4 reactions that form gaseous acetylacetonates. In the first two groups its values mostly lie above the enthalpies. On r²SCAN+rVV10's structures the four shares were 4, 8, 50 and 52% in HSE06-D3(BJ); 11, 10, 39 and 46% in rev-vdW-DF2; 43, 42, 41 and 53% in RPBE; 4, 5, 35 and 24% in ωB97M-V.", "Energies are electronic ones, extrapolated to no smearing, with no zero-point, thermal or entropy terms and no spin–orbit coupling. They hold for this slab and coverage, and the slab's size wasn't varied for this case.", "These are differences between minima. No barrier was calculated, nor any decomposition of the ligands, and each gas is the one written molecule, though some would condense or form larger ones."], "values": [{"quantity": "energy to take up the last ligand from its acid", "definition": "[the surface with 1 I on its Cd atom and 1 F fewer] + HI → [the surface with 2 I on its Cd atom and 2 F fewer] + HF", "eV": {"r²SCAN+rVV10": -1.05, "HSE06-D3(BJ)": -1.35, "rev-vdW-DF2": -1.03, "RPBE": -0.7, "ωB97M-V": -1.05}, "agreement": "The 4 methods with dispersion agree on the sign, and span 0.32 eV, or 30% of r²SCAN+rVV10's value. RPBE, without dispersion, has the same sign as r²SCAN+rVV10."}, {"quantity": "energy for the atom to leave with its ligands", "definition": "[the surface with 2 I on its Cd atom and 2 F fewer] → [the surface without its Cd atom and 2 F] + CdI₂", "eV": {"r²SCAN+rVV10": 4.55, "HSE06-D3(BJ)": 4.28, "rev-vdW-DF2": 3.64, "RPBE": 1.64, "ωB97M-V": 4.39}, "agreement": "The 4 methods with dispersion agree on the sign, and span 0.91 eV, or 20% of r²SCAN+rVV10's value. RPBE, without dispersion, has the same sign as r²SCAN+rVV10."}, {"quantity": "energy for the atom to leave as its plain halide", "definition": "[the starting surface] → [the surface without its Cd atom and 2 F] + CdF₂", "eV": {"r²SCAN+rVV10": 4.79, "HSE06-D3(BJ)": 4.23, "rev-vdW-DF2": 3.79, "RPBE": 2.42, "ωB97M-V": 4.73}, "agreement": "The 4 methods with dispersion agree on the sign, and span 1.00 eV, or 21% of r²SCAN+rVV10's value. RPBE, without dispersion, has the same sign as r²SCAN+rVV10."}, {"quantity": "energy of the whole removal from this site", "definition": "[the starting surface] + 2 HI → [the surface without its Cd atom and 2 F] + CdI₂ + 2 HF", "eV": {"r²SCAN+rVV10": 2.28, "HSE06-D3(BJ)": 1.45, "rev-vdW-DF2": 1.44, "RPBE": 0.09, "ωB97M-V": 2.14}, "agreement": "The 4 methods with dispersion agree on the sign, and span 0.84 eV, or 37% of r²SCAN+rVV10's value. RPBE, without dispersion, has the same sign as r²SCAN+rVV10."}, {"quantity": "energy of the whole removal from the bulk crystal", "definition": "[one Cd atom's share of the bulk crystal] + 2 HI → CdI₂ + 2 HF", "eV": {"r²SCAN+rVV10": 0.8, "HSE06-D3(BJ)": 0.18, "rev-vdW-DF2": 0.18, "RPBE": -0.82, "ωB97M-V": 0.63}, "agreement": "The 4 methods with dispersion agree on the sign, and span 0.62 eV, or 78% of r²SCAN+rVV10's value. RPBE, without dispersion, has the opposite sign to r²SCAN+rVV10."}, {"quantity": "energy to take up the last ligand from another reagent", "definition": "[the surface with 1 I on its Cd atom and 1 F fewer] + SiI₄ → [the surface with 2 I on its Cd atom and 2 F fewer] + SiFI₃", "eV": {"r²SCAN+rVV10": -1.63, "HSE06-D3(BJ)": -1.72, "rev-vdW-DF2": -1.53, "RPBE": -1.18, "ωB97M-V": -1.63}, "agreement": "The 4 methods with dispersion agree on the sign, and span 0.19 eV, or 12% of r²SCAN+rVV10's value. RPBE, without dispersion, has the same sign as r²SCAN+rVV10."}, {"quantity": "energy of the whole removal from this site by that reagent", "definition": "[the starting surface] + 2 SiI₄ → [the surface without its Cd atom and 2 F] + CdI₂ + 2 SiFI₃", "eV": {"r²SCAN+rVV10": 1.13, "HSE06-D3(BJ)": 0.7, "rev-vdW-DF2": 0.44, "RPBE": -0.87, "ωB97M-V": 0.99}, "agreement": "The 4 methods with dispersion agree on the sign, and span 0.69 eV, or 61% of r²SCAN+rVV10's value. RPBE, without dispersion, has the opposite sign to r²SCAN+rVV10."}], "notes": ["In the search for the surface with 2 I on its Cd atom and 2 F fewer, the learned potential met a form 0.17 eV below its own lowest, in which a ligand was no longer bonded to the reacting atom, and which DFT didn't calculate. That form was passed over, so the state may be metastable."], "states": {"about": "All of these are r²SCAN+rVV10's, unless a key names another method. An atom's number is its place in the cell, and a bonded neighbour is any atom within about 1.3 times the sum of the covalent radii. A slab's gap and edges are those of the whole thin slab at its k-points, surface states and underside included, so they aren't the material's own. Where a molecule has no bound empty level, its LUMO is a state of its box. The dipole is the whole cell's, and is positive where its positive end is on top. Numbers differ from state to state. Positions are those of the reacting atom, its ligands and their bonded neighbours, or of the atoms around a vacancy, with the vacuum along +z.", "each": [{"state": "the starting surface", "formula": "Cd₃₆F₇₂", "bonded_neighbours_Å": {"Cd30": "F82 2.32, F85 2.32, F83 2.33, F94 2.33, F49 2.33, F80 2.33, F92 2.33"}, "bonds_that_tie_it_to_the_surface_Å": {"Cd30": [2.32, 2.32, 2.33, 2.33, 2.33, 2.33, 2.33]}, "bader_charges_e": {"Cd30": 1.53}, "gap_eV": {"r²SCAN+rVV10": 3.99, "HSE06-D3(BJ)": 5.39}, "band_edges_from_the_vacuum_eV": {"r²SCAN+rVV10": {"highest_filled": -8.62, "lowest_empty": -4.63}, "HSE06-D3(BJ)": {"highest_filled": -9.58, "lowest_empty": -4.19}}, "dipole_e_Å": 0.01, "positions_Å": "Cd30 3.29 5.69 13.00; F49 1.09 5.69 12.21; F80 3.29 5.69 10.67; F82 4.38 3.79 12.22; F83 4.38 7.59 12.22; F85 2.19 7.59 13.78; F92 2.18 3.79 13.78; F94 5.47 5.69 13.78"}, {"state": "the surface with 1 I on its Cd atom and 1 F fewer", "formula": "Cd₃₆IF₇₁", "bonded_neighbours_Å": {"Cd30": "F83 2.27, F93 2.32, F85 2.32, F80 2.33, F82 2.35, F49 2.36, I108 2.95"}, "bonds_that_tie_it_to_the_surface_Å": {"Cd30": [2.27, 2.32, 2.32, 2.33, 2.35, 2.36]}, "ligands'_bonds_to_metal_atoms_Å": ["I: I108–Cd23 2.94, I108–Cd30 2.95, I108–Cd33 2.95"], "rise_from_its_starting_place_Å": 0.03, "bader_charges_e": {"Cd30": 1.42, "I108": -0.39}, "gap_eV": {"r²SCAN+rVV10": 3.06, "HSE06-D3(BJ)": 3.94}, "dipole_e_Å": 0.0}, {"state": "the surface with 2 I on its Cd atom and 2 F fewer", "formula": "Cd₃₆I₂F₇₀", "bonded_neighbours_Å": {"Cd30": "F82 2.29, F81 2.29, F92 2.30, F79 2.34, F48 2.34, I108 3.02, I107 3.02"}, "bonds_that_tie_it_to_the_surface_Å": {"Cd30": [2.29, 2.29, 2.3, 2.34, 2.34]}, "ligands'_bonds_to_metal_atoms_Å": ["I: I107–Cd23 2.94, I107–Cd30 3.02, I107–Cd33 2.88", "I: I108–Cd7 2.88, I108–Cd24 2.94, I108–Cd30 3.02"], "rise_from_its_starting_place_Å": 0.06, "bader_charges_e": {"Cd30": 1.35, "I107": -0.4, "I108": -0.4, "sum over the ligands": -0.8}, "gap_eV": {"r²SCAN+rVV10": 2.59, "HSE06-D3(BJ)": 3.39}, "band_edges_from_the_vacuum_eV": {"r²SCAN+rVV10": {"highest_filled": -7.24, "lowest_empty": -4.65}, "HSE06-D3(BJ)": {"highest_filled": -7.63, "lowest_empty": -4.24}}, "dipole_e_Å": -0.07, "positions_Å": "Cd7 3.35 9.60 13.01; Cd23 -0.10 3.79 13.03; Cd24 -0.10 7.59 13.03; Cd30 3.38 5.69 13.06; Cd33 3.35 1.78 13.01; F48 1.16 5.69 12.31; F79 3.30 5.69 10.72; F81 4.35 3.77 12.26; F82 4.35 7.61 12.26; F92 5.56 5.69 13.78; I107 2.17 3.62 14.90; I108 2.17 7.76 14.89"}, {"state": "HI", "formula": "HI", "bonded_neighbours_Å": {"H1": "I2 1.61"}, "bader_charges_e": {"H1": -0.06, "I2": 0.06}}, {"state": "HF", "formula": "HF", "bonded_neighbours_Å": {"H1": "F2 0.92"}, "bader_charges_e": {"H1": 0.72, "F2": -0.72}}, {"state": "the surface without its Cd atom and 2 F", "formula": "Cd₃₅F₇₀", "other_starts_relaxed_by_dft_lie_higher_by_eV": [0.18, 0.27], "bonded_neighbours_Å": {"F79": "Cd29 2.22, Cd6 2.25, Cd28 2.25", "F82": "Cd30 2.22, Cd7 2.22, Cd29 2.38", "F48": "Cd24 2.19, Cd23 2.25, Cd6 2.33", "F81": "Cd34 2.19, Cd32 2.25, Cd28 2.33", "F90": "Cd32 2.18, Cd23 2.18", "Cd23": "F90 2.18, F48 2.25, F88 2.33, F73 2.34, F49 2.37, F78 2.39", "Cd32": "F90 2.18, F81 2.25, F93 2.33, F83 2.34, F80 2.37, F78 2.39", "Cd7": "F82 2.22, F44 2.24, F71 2.24, F86 2.27, F45 2.28, F91 2.31"}, "gap_eV": {"r²SCAN+rVV10": 3.49, "HSE06-D3(BJ)": 4.94}, "dipole_e_Å": 0.08, "positions_Å": "Cd7 3.45 9.62 12.95; Cd23 0.04 3.79 13.03; Cd32 3.27 1.93 13.03; F48 0.89 5.75 12.31; F79 3.29 5.69 10.60; F81 4.53 3.65 12.31; F82 4.47 7.74 12.34; F90 1.91 3.31 14.03"}, {"state": "CdI₂", "formula": "CdI₂", "bonded_neighbours_Å": {"Cd1": "I2 2.58, I3 2.58"}, "bader_charges_e": {"Cd1": 0.75, "I2": -0.38, "I3": -0.38}, "homo_lumo_gap_eV": {"r²SCAN+rVV10": 4.08, "HSE06-D3(BJ)": 4.71}, "positions_Å": "Cd1 8.01 8.50 8.00; I2 6.91 6.20 7.65; I3 9.11 10.81 8.34"}, {"state": "CdF₂", "formula": "CdF₂", "bonded_neighbours_Å": {"Cd1": "F3 1.92, F2 1.92"}, "bader_charges_e": {"Cd1": 1.34, "F3": -0.67}}, {"state": "SiI₄", "formula": "SiI₄", "bonded_neighbours_Å": {"Si1": "I5 2.44, I3 2.44, I2 2.44, I4 2.44"}, "bader_charges_e": {"Si1": 2.04, "I5": -0.51}}, {"state": "SiFI₃", "formula": "SiI₃F", "bonded_neighbours_Å": {"Si1": "F2 1.58, I5 2.42, I3 2.42, I4 2.42"}, "bader_charges_e": {"Si1": 2.5, "F2": -0.87, "I5": -0.54}}]}, "run_times": ["r²SCAN+rVV10 relaxation in our DFT code, with the learned potential PET-MAD choosing the steps, 9 runs (105 to 108 atoms): 30 to 134 s each on 16 vCPUs (AMD EPYC, Intel Xeon).", "r²SCAN+rVV10 single point in our DFT code, with a search for lower electronic states, 9 runs (105 to 108 atoms): 50 to 192 s each on 16 vCPUs (AMD EPYC, Intel Xeon).", "search for low forms with the learned potential PET-MAD and D3(BJ), 7 runs (105 to 108 atoms): 1,213 to 3,679 s each on 16 vCPUs (AMD EPYC, Intel Xeon).", "search for low forms with the learned potential PET-MAD and D3(BJ) (108 atoms): 2,340 s on 32 vCPUs (AMD EPYC).", "rev-vdW-DF2 single point in our DFT code, with a search for lower electronic states, 5 runs (105 to 108 atoms): 38 to 91 s each on 16 vCPUs (AMD EPYC).", "RPBE single point in our DFT code, with a search for lower electronic states, 5 runs (105 to 108 atoms): 29 to 106 s each on 16 vCPUs (AMD EPYC, Intel Xeon).", "HSE06-D3(BJ) single point in our DFT code, with a search for lower electronic states, 3 runs (105 to 108 atoms): 15 to 16 s each on one H200.", "ωB97M-V single point in our DFT code, with a search for lower electronic states, 3 runs (105 to 108 atoms): 32 to 40 s each on one H200.", "HSE06-D3(BJ) single point in our DFT code, with a search for lower electronic states, 2 runs (108 atoms): 17 to 19 s each on one H100.", "ωB97M-V single point in our DFT code, with a search for lower electronic states, 2 runs (108 atoms): 38 to 39 s each on one H100.", "search for a molecule's low forms with the learned potential OrbMol-v2, 6 runs (2 to 5 atoms): 9 to 16 s each on 8 vCPUs (AMD EPYC, Intel Xeon).", "r²SCAN+rVV10 relaxation of a molecule in our DFT code, with the learned potential OrbMol-v2 choosing the steps, 6 runs (2 to 5 atoms): 12 to 30 s each on 16 vCPUs (AMD EPYC).", "r²SCAN+rVV10 single point of a molecule in our DFT code, with a search for lower electronic states, 6 runs (2 to 5 atoms): 32 to 77 s each on 8 vCPUs (AMD EPYC, Intel Xeon).", "rev-vdW-DF2 single point of a molecule in our DFT code, with a search for lower electronic states, 6 runs (2 to 5 atoms): 18 to 25 s each on 8 vCPUs (AMD EPYC).", "RPBE single point of a molecule in our DFT code, with a search for lower electronic states, 6 runs (2 to 5 atoms): 9 to 13 s each on 8 vCPUs (AMD EPYC).", "HSE06-D3(BJ) single point of a molecule in our DFT code, with a search for lower electronic states, 3 runs (2 to 3 atoms): 19 to 26 s each on 8 vCPUs (AMD EPYC).", "ωB97M-V single point of a molecule in our DFT code, with a search for lower electronic states, 3 runs (2 to 3 atoms): 61 to 90 s each on 8 vCPUs (AMD EPYC).", "HSE06-D3(BJ) single point of a molecule in our DFT code, with a search for lower electronic states (3 atoms): 11 s on one H100.", "ωB97M-V single point of a molecule in our DFT code, with a search for lower electronic states (3 atoms): 13 s on one H100.", "HSE06-D3(BJ) single point of a molecule in our DFT code, with a search for lower electronic states, 2 runs (5 atoms): 11 to 17 s each on one H200.", "ωB97M-V single point of a molecule in our DFT code, with a search for lower electronic states, 2 runs (5 atoms): 18 to 20 s each on one H200.", "r²SCAN+rVV10 single point of the bulk crystal in our DFT code, with a search for lower electronic states (3 atoms): 3 s on 16 vCPUs (AMD EPYC).", "rev-vdW-DF2 single point of the bulk crystal in our DFT code, with a search for lower electronic states (3 atoms): 5 s on 16 vCPUs (AMD EPYC).", "RPBE single point of the bulk crystal in our DFT code, with a search for lower electronic states (3 atoms): 4 s on 16 vCPUs (AMD EPYC).", "HSE06-D3(BJ) single point of the bulk crystal in our DFT code, with a search for lower electronic states (3 atoms): 40 s on 16 vCPUs (AMD EPYC).", "ωB97M-V single point of the bulk crystal in our DFT code, with a search for lower electronic states (3 atoms): 17 s on one H200."]}